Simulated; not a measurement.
{"material": "amorphous Si₁O₀.₈N₀.₈ on monolayer WSe₂", "family": "amorphous insulators on monolayer channels", "design": {"channel": "WSe2", "host": "Si", "guest": null, "share": 0.2, "nitrogen": 0.5}, "what": "one periodic stack of amorphous Si₁O₀.₈N₀.₈ and monolayer WSe₂, with two interfaces", "formula": "W12H8N48O48Se24Si58", "method": "A stack is periodic, with one perfect trigonal prismatic sheet of 12 formula units between the two faces of a film of the insulator. The film was melted and quenched alone by the learned potential PET-MAD, with every mass set to 25 u, and four hydrogens on each face, which extra anions balance (two H₂O in an oxide). Restraints kept it within 21 Å, the anions apart, and each hydrogen on an anion near its face. That potential, with D3's dispersion, laid the sheet on the film and set the stack's height. Then r²SCAN+rVV10 relaxed its atoms for up to about eight steps at Γ, and r²SCAN at one other k-point lined up the sheet and the film's middle by the potentials at their atoms. The insulator's edges are medians over 5 cells of the glass alone, which PET-MAD quenched and r²SCAN relaxed. They are from PBE0 with 1/ε∞ of exact exchange, in one snapshot of PET-MAD's zero-point and 300 K vibrations. The sheet is cut from the 2H crystal, as r²SCAN+rVV10 relaxes that. Its edges are the free sheet's in HSE06, each moved as spin–orbit coupling moves r²SCAN's. The code is our DFT code, but for the crystal, the spin–orbit shifts and the glass's ε∞, which are VASP's.", "check_against_measurements": {"summary": "This method failed its check, against 20 barriers for holes by photoemission on MoS₂ and WS₂ of one or more layers. A change of insulator was 1.31 eV off (root mean square), where 0.5 was allowed and predicting no change gives 1.28. The values were 1.0 eV off, and the worst, one each of TiO₂ and ZnO, 2.5 eV. Three changes of channel on silica were 0.95 eV off, against 0.57. Six conduction edges by internal photoemission were from 0.4 eV too low to 1.4 eV too high. These figures are from before hydrogen was tethered to the anions in the melt. The channel's gap, which the barrier for electrons subtracts, is unchecked, as are the density, the permittivity and the bonds.", "properties": {}}, "caveats": ["The barriers rest on the dipoles of the film's faces, which the potential and the assumed amount of hydrogen set, and the standard errors leave that out. The potential feels no long-range field, and nothing keeps a film unpolarised. So a stack's barriers are for the film's middle, between faces whose own can differ by 2 eV. An insulator that is grown on a sheet may meet it quite differently, and its screening of the sheet's gap isn't included.", "A stack has a gap if r²SCAN gives it over 0.3 eV at its one k-point. The others are averaged in, and the mean is unsound if they are the majority.", "By our own rule, a cell is partly crystallised if its cations' strongest Bragg peak is over half a perfect crystal's. Glassy ones have 0.15 to 0.4 of it, and some lie between.", "The hybrid's gaps of these glasses can miss those of real films by about 2 eV either way. Silica's is 9.9 eV against a measured 8.9 (Afanas'ev and Stesmans, 2000).", "The quick quench leaves defects in some films, such as molecules of water, or silicon with under four anions."], "against_photoemission": "This very pair wasn't compared. In the check's SiO₂ on multilayer WSe₂, the insulator's conduction edge over the channel's valence edge is 0.41 eV below one group's measured value. Nitrogen moves the valence edge, and this design may miss by another amount.", "this_stack": {"electron_barrier_ev": 2.154, "hole_barrier_ev": 2.511, "r2scan_gap_at_one_k_point_ev": 0.062}, "mean_of_all_stacks": {"electron_barrier_ev": 1.85, "hole_barrier_ev": 2.815, "percent_with_a_gap": 50.0}, "partly_crystallised": false, "strongest_bragg_peak_of_the_cations": 0.237, "closest_pair_across_without_hydrogen": {"atoms": "Se–O", "angstrom": 2.97}, "hydrogens_on_no_anion": 0, "oxygens_with_two_or_more_hydrogens": 0, "silicons_with_under_four_anions": 7, "quench_ps": 13.8, "structure_from_learned_potential": {"lattice_angstrom": [[11.424, 0.0, 0.0], [-5.712, 9.894, 0.0], [0.0, 0.0, 28.12]], "sites_fractional": [["W", 0.1419, 0.6567, 0.0576], ["Se", 0.8089, 0.3226, 0.9996], ["Se", 0.8067, 0.3225, 0.1176], ["W", 0.307, 0.9894, 0.0567], ["Se", 0.9749, 0.6562, 0.9989], ["Se", 0.9756, 0.6568, 0.117], ["W", 0.1412, 0.1566, 0.058], ["Se", 0.8083, 0.8237, 0.9994], ["Se", 0.8084, 0.8226, 0.1174], ["W", 0.308, 0.4898, 0.0576], ["Se", 0.9729, 0.1566, 0.0003], ["Se", 0.9754, 0.1566, 0.1179], ["W", 0.4752, 0.8237, 0.0574], ["Se", 0.1407, 0.4888, 0.9988], ["Se", 0.1429, 0.4914, 0.1172], ["W", 0.4743, 0.3237, 0.0571], ["Se", 0.1399, 0.9902, 0.9982], ["Se", 0.1426, 0.9903, 0.1169], ["W", 0.6419, 0.6564, 0.058], ["Se", 0.307, 0.323, 0.9983], ["Se", 0.3086, 0.3237, 0.1168], ["W", 0.8077, 0.9898, 0.0587], ["Se", 0.4756, 0.6564, 0.9986], ["Se", 0.4746, 0.6568, 0.1164], ["W", 0.6412, 0.1559, 0.0578], ["Se", 0.3084, 0.8226, 0.998], ["Se", 0.3085, 0.8244, 0.1162], ["W", 0.8083, 0.4898, 0.0581], ["Se", 0.4759, 0.1572, 0.9979], ["Se", 0.4723, 0.1561, 0.1152], ["W", 0.9753, 0.8234, 0.058], ["Se", 0.6422, 0.4901, 0.9987], ["Se", 0.6408, 0.4892, 0.1168], ["W", 0.9749, 0.3236, 0.0589], ["Se", 0.6432, 0.9904, 0.9984], ["Se", 0.6403, 0.9896, 0.117], ["N", 0.7867, 0.6353, 0.8951], ["N", 0.9655, 0.8556, 0.6866], ["N", 0.0034, 0.1961, 0.5455], ["Si", 0.1037, 0.6158, 0.5045], ["N", 0.1857, 0.0237, 0.4494], ["Si", 0.0419, 0.3915, 0.7508], ["N", 0.1982, 0.7853, 0.7128], ["Si", 0.461, 0.3877, 0.4165], ["Si", 0.8022, 0.8251, 0.4539], ["N", 0.5582, 0.1569, 0.6283], ["Si", 0.9387, 0.3475, 0.8514], ["O", 0.369, 0.0312, 0.6892], ["N", 0.8648, 0.9226, 0.771], ["Si", 0.3515, 0.925, 0.7302], ["O", 0.1141, 0.5399, 0.4568], ["N", 0.8463, 0.4134, 0.8813], ["Si", 0.9943, 0.4607, 0.6456], ["N", 0.3442, 0.03, 0.372], ["Si", 0.4975, 0.0302, 0.2453], ["Si", 0.252, 0.463, 0.8287], ["Si", 0.7058, 0.2629, 0.4743], ["N", 0.3999, 0.6653, 0.5737], ["Si", 0.9803, 0.4234, 0.4277], ["Si", 0.3635, 0.9148, 0.4998], ["Si", 0.199, 0.3435, 0.4097], ["Si", 0.0992, 0.1148, 0.3399], ["N", 0.1341, 0.2278, 0.4583], ["O", 0.5187, 0.9416, 0.3715], ["N", 0.8285, 0.4031, 0.6268], ["Si", 0.5106, 0.2703, 0.6132], ["N", 0.3006, 0.3454, 0.8448], ["O", 0.0005, 0.6635, 0.4854], ["Si", 0.2437, 0.7115, 0.6663], ["N", 0.8037, 0.686, 0.4461], ["O", 0.6805, 0.1834, 0.5246], ["N", 0.0578, 0.7918, 0.3953], ["O", 0.838, 0.9233, 0.885], ["Si", 0.8787, 0.9182, 0.715], ["O", 0.0931, 0.9728, 0.608], ["O", 0.4705, 0.8827, 0.7224], ["N", 0.3628, 0.4549, 0.4154], ["Si", 0.994, 0.8629, 0.3554], ["O", 0.3854, 0.0645, 0.508], ["Si", 0.0002, 0.9359, 0.7988], ["N", 0.8423, 0.8187, 0.3347], ["O", 0.0443, 0.3656, 0.6198], ["O", 0.6971, 0.0707, 0.7643], ["N", 0.8141, 0.0016, 0.6858], ["Si", 0.0605, 0.2974, 0.2734], ["Si", 0.7572, 0.4919, 0.8621], ["O", 0.6554, 0.7092, 0.8353], ["N", 0.7239, 0.8769, 0.4182], ["O", 0.5832, 0.1548, 0.2085], ["O", 0.4751, 0.8888, 0.2215], ["Si", 0.942, 0.0873, 0.8697], ["Si", 0.3979, 0.5163, 0.5587], ["O", 0.3868, 0.6064, 0.8427], ["N", 0.7731, 0.0337, 0.3364], ["O", 0.2095, 0.251, 0.3647], ["O", 0.7381, 0.9826, 0.5237], ["N", 0.1154, 0.4348, 0.8624], ["Si", 0.5224, 0.7027, 0.8125], ["O", 0.0651, 0.3636, 0.3976], ["O", 0.3477, 0.6263, 0.2375], ["Si", 0.7424, 0.9491, 0.6297], ["O", 0.0466, 0.49, 0.5439], ["O", 0.7742, 0.2117, 0.6887], ["N", 0.9514, 0.4252, 0.793], ["N", 0.4864, 0.9259, 0.5386], ["Si", 0.6079, 0.4329, 0.5272], ["Si", 0.7037, 0.355, 0.3837], ["O", 0.3231, 0.0261, 0.5936], ["O", 0.103, 0.6208, 0.6362], ["O", 0.617, 0.0564, 0.2864], ["N", 0.4475, 0.5203, 0.6173], ["N", 0.7231, 0.0782, 0.6051], ["Si", 0.6036, 0.9405, 0.3276], ["Si", 0.7621, 0.5158, 0.6163], ["Si", 0.4406, 0.404, 0.6543], ["N", 0.6107, 0.1839, 0.4256], ["O", 0.3889, 0.4282, 0.7055], ["N", 0.8746, 0.183, 0.8603], ["O", 0.0425, 0.1579, 0.2948], ["N", 0.8987, 0.2629, 0.2689], ["N", 0.3562, 0.8366, 0.6267], ["O", 0.4109, 0.4578, 0.2759], ["Si", 0.2846, 0.4769, 0.261], ["N", 0.3281, 0.166, 0.879], ["N", 0.0634, 0.0809, 0.8291], ["O", 0.8742, 0.6809, 0.6232], ["N", 0.8765, 0.4894, 0.407], ["Si", 0.2386, 0.1048, 0.5933], ["O", 0.542, 0.8532, 0.8129], ["Si", 0.8128, 0.1235, 0.7234], ["Si", 0.0519, 0.7941, 0.7247], ["N", 0.2297, 0.1572, 0.5368], ["Si", 0.48, 0.0343, 0.4044], ["N", 0.3505, 0.2411, 0.6304], ["Si", 0.6507, 0.0427, 0.5475], ["O", 0.414, 0.2763, 0.4609], ["N", 0.9312, 0.9604, 0.4883], ["O", 0.4194, 0.992, 0.7825], ["Si", 0.2204, 0.922, 0.4145], ["Si", 0.9433, 0.8501, 0.6235], ["N", 0.2331, 0.4059, 0.543], ["Si", 0.2905, 0.0174, 0.3164], ["O", 0.9367, 0.804, 0.834], ["Si", 0.1585, 0.2487, 0.5181], ["N", 0.351, 0.9043, 0.4401], ["O", 0.9421, 0.6436, 0.747], ["O", 0.5266, 0.7967, 0.3008], ["O", 0.1695, 0.4373, 0.3028], ["Si", 0.3641, 0.7877, 0.5676], ["O", 0.167, 0.3528, 0.2269], ["N", 0.852, 0.9193, 0.5949], ["Si", 0.4348, 0.3233, 0.8576], ["O", 0.4857, 0.6388, 0.759], ["N", 0.5929, 0.3985, 0.8518], ["O", 0.507, 0.5002, 0.5235], ["N", 0.9929, 0.0236, 0.3878], ["N", 0.3347, 0.6288, 0.6791], ["Si", 0.4533, 0.6681, 0.6316], ["O", 0.0802, 0.1654, 0.9077], ["Si", 0.5438, 0.9545, 0.7733], ["Si", 0.0723, 0.3682, 0.563], ["N", 0.1308, 0.9891, 0.3217], ["Si", 0.9238, 0.6491, 0.4336], ["N", 0.242, 0.761, 0.5263], ["Si", 0.8936, 0.5354, 0.7908], ["O", 0.9627, 0.2266, 0.7445], ["Si", 0.726, 0.2166, 0.6353], ["O", 0.6019, 0.8038, 0.6398], ["O", 0.6796, 0.3911, 0.4858], ["Si", 0.3086, 0.1373, 0.4873], ["Si", 0.4074, 0.0062, 0.6353], ["Si", 0.3506, 0.5395, 0.7272], ["Si", 0.7793, 0.183, 0.3133], ["N", 0.5858, 0.402, 0.3842], ["Si", 0.7999, 0.7735, 0.8632], ["O", 0.6162, 0.7608, 0.219], ["Si", 0.8169, 0.929, 0.3686], ["Si", 0.1885, 0.1805, 0.8663], ["N", 0.6032, 0.4198, 0.6451], ["O", 0.024, 0.4542, 0.7019], ["Si", 0.0552, 0.0576, 0.4463], ["O", 0.5204, 0.294, 0.5567], ["O", 0.1067, 0.9103, 0.7661], ["N", 0.2127, 0.4634, 0.7669], ["O", 0.8656, 0.308, 0.4633], ["N", 0.36, 0.0201, 0.2669], ["Si", 0.8906, 0.0211, 0.5393], ["N", 0.7423, 0.2866, 0.3388], ["Si", 0.4909, 0.766, 0.2443], ["O", 0.7333, 0.5303, 0.5609], ["H", 0.6746, 0.7496, 0.2411], ["H", 0.8911, 0.3444, 0.2591], ["H", 0.4215, 0.4417, 0.3089], ["H", 0.563, 0.2266, 0.2118], ["H", 0.3446, 0.0909, 0.8889], ["H", 0.131, 0.4109, 0.8958], ["H", 0.8082, 0.361, 0.9121], ["H", 0.8718, 0.6667, 0.9149]]}, "structure_after_r2scan": {"lattice_angstrom": [[11.424, 0.0, 0.0], [-5.712, 9.894, 0.0], [0.0, 0.0, 28.12]], "sites_fractional": [["W", 0.1, 0.6092, 0.0575], ["Se", 0.7656, 0.2751, 0.9986], ["Se", 0.7666, 0.2764, 0.1167], ["W", 0.2643, 0.9415, 0.0571], ["Se", 0.9334, 0.6091, 0.9985], ["Se", 0.9329, 0.6095, 0.1168], ["W", 0.0992, 0.1097, 0.0575], ["Se", 0.7649, 0.7764, 0.9985], ["Se", 0.7664, 0.7755, 0.1172], ["W", 0.2657, 0.4423, 0.0577], ["Se", 0.9306, 0.1081, 0.9989], ["Se", 0.9329, 0.1097, 0.1175], ["W", 0.433, 0.7765, 0.0577], ["Se", 0.0994, 0.442, 0.998], ["Se", 0.0996, 0.4431, 0.1173], ["W", 0.4328, 0.2764, 0.0576], ["Se", 0.0985, 0.9435, 0.9975], ["Se", 0.099, 0.9427, 0.1169], ["W", 0.5991, 0.609, 0.0578], ["Se", 0.2667, 0.2765, 0.9984], ["Se", 0.266, 0.276, 0.1173], ["W", 0.7651, 0.9424, 0.0583], ["Se", 0.4326, 0.6094, 0.9982], ["Se", 0.432, 0.6088, 0.117], ["W", 0.5988, 0.1087, 0.0578], ["Se", 0.2664, 0.7756, 0.9979], ["Se", 0.2656, 0.7761, 0.117], ["W", 0.7655, 0.4426, 0.0574], ["Se", 0.4325, 0.1093, 0.9982], ["Se", 0.4302, 0.1077, 0.1164], ["W", 0.9327, 0.7765, 0.0574], ["Se", 0.5989, 0.4427, 0.9979], ["Se", 0.5993, 0.4423, 0.1173], ["W", 0.9333, 0.2762, 0.0577], ["Se", 0.5996, 0.9427, 0.9981], ["Se", 0.5993, 0.9435, 0.1174], ["N", 0.7956, 0.6419, 0.895], ["N", 0.9787, 0.8673, 0.6869], ["N", 0.0144, 0.2067, 0.5456], ["Si", 0.1148, 0.6262, 0.505], ["N", 0.1962, 0.035, 0.4491], ["Si", 0.0531, 0.4025, 0.751], ["N", 0.2105, 0.7958, 0.7133], ["Si", 0.4735, 0.4001, 0.4165], ["Si", 0.8149, 0.8343, 0.4558], ["N", 0.5698, 0.1672, 0.6288], ["Si", 0.9474, 0.3566, 0.8517], ["O", 0.3779, 0.0419, 0.6888], ["N", 0.8808, 0.9389, 0.7711], ["Si", 0.3638, 0.9371, 0.7298], ["O", 0.1248, 0.5504, 0.4571], ["N", 0.8481, 0.4146, 0.881], ["Si", 0.0055, 0.4718, 0.646], ["N", 0.3536, 0.0385, 0.3715], ["Si", 0.5052, 0.0495, 0.2453], ["Si", 0.2611, 0.4741, 0.8291], ["Si", 0.7168, 0.2726, 0.4749], ["N", 0.4122, 0.6767, 0.5742], ["Si", 0.9917, 0.4335, 0.4279], ["Si", 0.3746, 0.9255, 0.5001], ["Si", 0.2102, 0.3545, 0.4099], ["Si", 0.107, 0.1271, 0.3402], ["N", 0.1469, 0.2402, 0.4584], ["O", 0.5297, 0.9516, 0.3722], ["N", 0.8397, 0.4138, 0.6274], ["Si", 0.5218, 0.2804, 0.6136], ["N", 0.3091, 0.3566, 0.8458], ["O", 0.0122, 0.6749, 0.4853], ["Si", 0.2549, 0.7214, 0.6666], ["N", 0.8129, 0.693, 0.4489], ["O", 0.6928, 0.1929, 0.5247], ["N", 0.0662, 0.8024, 0.3957], ["O", 0.8497, 0.9315, 0.8867], ["Si", 0.8949, 0.9332, 0.7153], ["O", 0.1052, 0.9821, 0.6077], ["O", 0.4844, 0.8966, 0.7216], ["N", 0.3753, 0.4675, 0.4135], ["Si", 0.0052, 0.8747, 0.3558], ["O", 0.3985, 0.0765, 0.5071], ["Si", 0.0122, 0.9462, 0.7997], ["N", 0.8522, 0.8279, 0.3349], ["O", 0.0557, 0.376, 0.6204], ["O", 0.7092, 0.0825, 0.7648], ["N", 0.827, 0.0132, 0.6861], ["Si", 0.0636, 0.3066, 0.2729], ["Si", 0.7659, 0.4999, 0.8612], ["O", 0.6653, 0.7212, 0.8359], ["N", 0.731, 0.872, 0.4165], ["O", 0.5985, 0.1749, 0.21], ["O", 0.4711, 0.9033, 0.2229], ["Si", 0.9533, 0.095, 0.8713], ["Si", 0.4098, 0.5279, 0.5593], ["O", 0.396, 0.6174, 0.8429], ["N", 0.7776, 0.0391, 0.3359], ["O", 0.2199, 0.2616, 0.3649], ["O", 0.7485, 0.9908, 0.5244], ["N", 0.1242, 0.4467, 0.8626], ["Si", 0.5322, 0.7132, 0.8129], ["O", 0.0769, 0.3745, 0.3979], ["O", 0.3366, 0.64, 0.238], ["Si", 0.7536, 0.959, 0.6305], ["O", 0.0568, 0.5, 0.5441], ["O", 0.7865, 0.2221, 0.689], ["N", 0.9618, 0.4355, 0.7934], ["N", 0.4971, 0.9366, 0.5389], ["Si", 0.6196, 0.4436, 0.5278], ["Si", 0.7153, 0.3653, 0.3846], ["O", 0.3363, 0.0377, 0.5928], ["O", 0.1149, 0.6314, 0.6361], ["O", 0.6222, 0.067, 0.2868], ["N", 0.4581, 0.5304, 0.6178], ["N", 0.7343, 0.0879, 0.6055], ["Si", 0.6074, 0.9472, 0.3266], ["Si", 0.7736, 0.5264, 0.617], ["Si", 0.452, 0.4144, 0.6548], ["N", 0.6213, 0.1955, 0.4254], ["O", 0.4008, 0.4395, 0.7059], ["N", 0.888, 0.1925, 0.8599], ["O", 0.0489, 0.1696, 0.2957], ["N", 0.9001, 0.2656, 0.2667], ["N", 0.3674, 0.8471, 0.6271], ["O", 0.4167, 0.4855, 0.2772], ["Si", 0.2833, 0.492, 0.2615], ["N", 0.3424, 0.1825, 0.8807], ["N", 0.0755, 0.0876, 0.8319], ["O", 0.8871, 0.6919, 0.6237], ["N", 0.8874, 0.499, 0.4074], ["Si", 0.2508, 0.115, 0.5936], ["O", 0.5512, 0.8636, 0.8125], ["Si", 0.8251, 0.1342, 0.7239], ["Si", 0.0646, 0.8056, 0.7253], ["N", 0.2408, 0.1671, 0.5367], ["Si", 0.489, 0.0442, 0.4042], ["N", 0.3616, 0.2515, 0.6306], ["Si", 0.6616, 0.0523, 0.5483], ["O", 0.4251, 0.2881, 0.4604], ["N", 0.94, 0.9715, 0.4879], ["O", 0.4316, 0.004, 0.7819], ["Si", 0.2305, 0.9324, 0.4146], ["Si", 0.9559, 0.8609, 0.6241], ["N", 0.2444, 0.4167, 0.5438], ["Si", 0.3, 0.0335, 0.3164], ["O", 0.9438, 0.8116, 0.8335], ["Si", 0.1704, 0.2599, 0.5186], ["N", 0.3614, 0.9155, 0.4403], ["O", 0.9533, 0.6543, 0.7469], ["O", 0.528, 0.8055, 0.2992], ["O", 0.1673, 0.4462, 0.3034], ["Si", 0.3751, 0.7982, 0.5681], ["O", 0.172, 0.3642, 0.2274], ["N", 0.8639, 0.9297, 0.5956], ["Si", 0.4458, 0.3375, 0.8569], ["O", 0.4967, 0.6497, 0.7592], ["N", 0.6032, 0.4147, 0.8474], ["O", 0.5182, 0.5105, 0.5238], ["N", 0.9999, 0.0355, 0.3881], ["N", 0.3453, 0.6385, 0.6794], ["Si", 0.4647, 0.6787, 0.6323], ["O", 0.0898, 0.178, 0.9093], ["Si", 0.5554, 0.9662, 0.773], ["Si", 0.0836, 0.3789, 0.5636], ["N", 0.139, 0.0011, 0.3225], ["Si", 0.9353, 0.6587, 0.4336], ["N", 0.2533, 0.7712, 0.5262], ["Si", 0.9068, 0.5477, 0.791], ["O", 0.9755, 0.2381, 0.7445], ["Si", 0.7376, 0.2271, 0.6358], ["O", 0.614, 0.8136, 0.6406], ["O", 0.6917, 0.4012, 0.4864], ["Si", 0.3202, 0.1485, 0.4872], ["Si", 0.4188, 0.0167, 0.6351], ["Si", 0.3615, 0.55, 0.7276], ["Si", 0.7838, 0.1892, 0.3121], ["N", 0.6017, 0.4181, 0.385], ["Si", 0.8092, 0.7815, 0.864], ["O", 0.6009, 0.7679, 0.2136], ["Si", 0.8266, 0.9393, 0.3673], ["Si", 0.2, 0.1927, 0.8684], ["N", 0.6141, 0.4303, 0.6455], ["O", 0.0346, 0.4661, 0.7024], ["Si", 0.0665, 0.0701, 0.4462], ["O", 0.5323, 0.3045, 0.5571], ["O", 0.1187, 0.9201, 0.7672], ["N", 0.2234, 0.4747, 0.7672], ["O", 0.8763, 0.3167, 0.4628], ["N", 0.3733, 0.0526, 0.2665], ["Si", 0.9016, 0.0316, 0.5407], ["N", 0.7518, 0.2944, 0.3398], ["Si", 0.4835, 0.7767, 0.243], ["O", 0.7445, 0.5417, 0.5616], ["H", 0.6438, 0.7261, 0.2305], ["H", 0.8854, 0.339, 0.2524], ["H", 0.4184, 0.4592, 0.3098], ["H", 0.5641, 0.236, 0.2062], ["H", 0.361, 0.1086, 0.8905], ["H", 0.1409, 0.424, 0.8962], ["H", 0.8021, 0.3536, 0.9096], ["H", 0.882, 0.673, 0.9142]]}, "definitions": "The barrier for holes is the channel's valence edge less the insulator's, and that for electrons is the insulator's conduction edge less the channel's. By our own rule, the glass's valence edge passes over one filled level for every 20 anions, which in oxides usually puts it 0.2 to 0.7 eV under the highest, and with nitrogen can put it further. Its conduction edge passes over up to as many empty levels that are spread over fewer than ten atoms.", "run_times": ["r²SCAN and HSE06 on the channel in our DFT code, 2 runs (3 to 12 atoms): 24 to 45 s each on 16 vCPUs (AMD EPYC, Intel Xeon).", "melt, quench and vibrations of the glass with PET-MAD, 6 runs (125 atoms): 1,807 to 3,124 s each on 4 vCPUs (AMD EPYC).", "r²SCAN relaxation of the glass in our DFT code, 5 runs (125 atoms): 89 to 434 s each on 16 vCPUs (AMD EPYC).", "levels of the glass in our DFT code, once with HSE06 and twice with dielectric-dependent PBE0, 5 runs (125 atoms): 281 to 481 s each on 16 vCPUs (AMD EPYC, Intel Xeon).", "r²SCAN relaxation of the glass in our DFT code, with no result: 279 s on 16 vCPUs (AMD EPYC).", "melt and quench of the film with PET-MAD, 16 runs (162 atoms): 1,185 to 2,936 s each on 4 vCPUs (AMD EPYC, Intel Xeon).", "relaxation of the sheet on the film with PET-MAD and D3, 16 runs (198 atoms): 242 to 964 s each on 4 vCPUs (AMD EPYC, Intel Xeon).", "r²SCAN+rVV10 relaxation of the stack in our DFT code, 16 runs (198 atoms): 96 to 207 s each on 16 vCPUs (AMD EPYC, Intel Xeon)."]}